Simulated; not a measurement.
{"formula": "YPd2Ga", "space_group": "P6_3/mmc", "property": "Bader charges", "method": {"name": "r²SCAN, with Bader's analysis of the density", "program": "our DFT code", "known_error": "In our tests on over 100 crystals, our DFT code's and VASP's mean charges of an element differed by 0.01 e in the median, and by about 0.3 e at most, in perchlorates, where our DFT code's match a calculation with all the electrons."}, "notes": ["A Bader charge is not an oxidation state: in a salt it's usually smaller, and in an alloy it also counts how the atoms share the space.", "Our own script averages the atoms' charges, and gives any maximum of the density on a bond between two like atoms of a non-metal or metalloid to those atoms.", "Electrons between the atoms, as in an electride, count as an atom's unless the density has a maximum there."], "caution": "The crystal's structure or ground state is in some doubt; see the notes after the results.", "values": {"mean_charges_e": {"Y": 1.77, "Pd": -0.99, "Ga": 0.21}, "mean_basin_volumes_Å3": {"Y": 15.0, "Pd": 21.4, "Ga": 16.5}}, "structure": {"cell": {"a": 4.363, "c": 9.033}, "sites": [["Y", "2c", "1/3", "2/3", 0.25], ["Pd", "4f", "1/3", "2/3", 0.5792], ["Ga", "2a", 0, 0, 0]], "relaxed_in": "r²SCAN", "starting_structure": "a calculated one from the Alexandria database"}, "ground_state": {"method": "r²SCAN", "program": "our DFT code", "energy_above_hull_meV_per_atom": 5, "magnetic_order": "none"}, "notes_on_the_results": {"notes": ["The remaining notes are on the crystal's structure and ground state.", "The crystal lies 5 meV per atom above another structure of this formula, one from the Materials Project in space group Pnma."]}, "run_times": {"this_property": ["Our DFT code, r²SCAN single point with Bader charges (8 atoms, 864 k-points): 17 s on 4 vCPUs (AMD EPYC)."]}}